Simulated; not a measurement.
{"material": "amorphous Sb₁₇Ge₉Se₆₄Te₁₀", "nominal_atomic_percent": {"Ge": 9.0, "Sb": 17.0, "Se": 64.0, "Te": 10.0}, "how_its_cells_were_made": "A learned potential (a NEP) cooled 6 melts of about 100 atoms (starting temperature 1200 K) at 0.7 K/ps, under 0.3 GPa, and another, PET-MAD, annealed them. VASP, in r²SCAN+rVV10 without spin, then relaxed each glass's atoms and volume at 0 K. The melts were cooled under a load, which was chosen to bring six trial glasses near their measured densities. So fast a quench leaves more disorder than a real glass has, and the composition may really crystallise or unmix.", "cell": "Number 1 of 6. One cell's values scatter about the glass's.", "atoms_in_the_cell": {"Ge": 9, "Sb": 16, "Se": 62, "Te": 10}, "structure": {"method": "A learned potential's quench, last relaxed in r²SCAN+rVV10 by our DFT code.", "cubic_cell_side_angstrom": 14.511, "positions_angstrom": {"Ge": [[5.93, 9.23, 7.5], [0.84, 4.52, 7.47], [1.58, 8.99, 12.03], [11.66, 0.15, 4.9], [6.89, 5.83, 12.44], [1.0, 2.49, 14.29], [11.15, 11.56, 6.97], [7.34, 7.59, 5.32], [0.19, 9.56, 2.54]], "Sb": [[7.01, 12.8, 6.5], [9.22, 0.55, 8.96], [4.54, 1.47, 6.22], [11.69, 2.27, 12.4], [3.85, 11.07, 9.61], [12.38, 9.03, 5.23], [6.52, 4.6, 1.68], [3.61, 10.24, 0.92], [10.44, 3.54, 4.27], [6.65, 10.45, 3.04], [7.84, 0.96, 3.33], [9.48, 13.12, 12.33], [2.59, 14.03, 13.01], [6.09, 12.49, 13.65], [12.71, 1.35, 1.66], [3.71, 5.7, 13.81]], "Se": [[10.5, 10.92, 4.81], [6.02, 3.86, 13.4], [14.44, 10.55, 4.68], [2.22, 7.64, 10.17], [13.88, 9.74, 11.48], [6.92, 10.3, 0.43], [7.32, 5.65, 10.1], [5.09, 7.5, 6.09], [3.04, 10.85, 12.15], [4.17, 9.83, 3.39], [12.29, 13.61, 2.89], [11.07, 12.1, 10.37], [11.55, 4.8, 0.75], [6.63, 0.04, 8.38], [11.76, 0.18, 13.94], [13.7, 6.25, 7.93], [11.49, 5.56, 3.01], [11.39, 10.72, 1.55], [4.44, 6.17, 1.81], [8.88, 5.85, 13.72], [12.54, 8.7, 1.92], [1.43, 7.55, 2.84], [10.12, 7.87, 10.92], [7.55, 11.51, 11.65], [7.76, 8.05, 3.05], [1.12, 11.17, 1.16], [5.29, 7.52, 12.88], [8.42, 5.57, 5.91], [9.97, 7.88, 13.27], [4.85, 13.87, 11.76], [9.34, 0.39, 5.42], [12.42, 13.62, 6.9], [0.5, 4.79, 5.09], [2.07, 9.38, 8.6], [5.06, 2.47, 2.21], [11.25, 10.8, 13.74], [14.27, 2.81, 12.28], [8.57, 0.94, 11.45], [2.46, 1.53, 4.64], [0.36, 2.52, 8.53], [4.91, 11.24, 6.71], [8.21, 9.17, 6.87], [0.68, 0.61, 1.15], [8.54, 13.31, 1.94], [9.76, 2.37, 2.07], [3.12, 2.08, 13.34], [7.69, 14.37, 0.02], [12.57, 9.84, 7.74], [13.53, 6.37, 10.29], [9.37, 3.03, 8.34], [12.08, 0.97, 10.11], [5.52, 14.01, 4.73], [3.44, 0.01, 8.06], [5.64, 9.14, 9.81], [9.41, 11.73, 8.6], [3.09, 5.14, 7.85], [0.84, 4.48, 1.11], [11.22, 5.85, 10.46], [12.75, 2.25, 4.78], [0.8, 14.48, 11.03], [1.73, 7.69, 14.0], [4.25, 12.81, 0.99]], "Te": [[6.09, 3.45, 9.65], [13.3, 11.95, 12.71], [0.62, 12.53, 9.38], [12.14, 3.01, 8.61], [3.11, 3.73, 3.46], [6.74, 4.05, 4.69], [3.48, 4.0, 10.15], [13.63, 5.94, 14.36], [1.19, 13.88, 7.06], [0.81, 7.38, 5.33]]}}, "density": {"method": "The volume that VASP's r²SCAN+rVV10 gave after the learned potential's quench.", "known_error": "It was about 4% under the measured density in 32 chalcogenide glasses and films.", "g_per_cm3": 4.77}, "thermal_conductivity": {"method": "Calculated by the harmonic theory of Allen and Feldman, in r²SCAN+rVV10 without spin, by our plane-wave PAW DFT code. That relaxed the cell's atoms again at its volume, to 0.003 eV/Å, and found its force constants by perturbation theory, at 300 eV and Γ. They were interpolated to 4×4×4 wavevectors. The long-ranged forces of the Born charges are left out in this cell, where the filled and empty levels at that k-point, which may be a defect's, lie within 0.5 eV, and the levels there are smeared by 0.05 eV. A mode's diffusivity sums its couplings to the others by the heat flux, and we gave that sum's delta function a Gaussian's standard deviation of 0.34 meV, which is four spacings of the lower half of the modes. The modes have Bose–Einstein statistics, and the structure is frozen at every temperature. Anharmonicity, the long free paths of sound waves, any electrons' heat and a film's interfaces are left out.", "known_error": "It usually reads low, and it failed its check on changes. For about 35 chalcogenide glasses and films at room temperature, it gave a median of about 0.75 of the measured value, and 0.6 to 1.15 for eight in ten. Most bulk selenides read about 0.7, as did Ge₂Sb₂Te₅, the best-measured film, while one laboratory's films and two Te-rich glasses mostly read high. It followed the changes among bulk Ge–Ga–Se glasses, but among like tellurides it did worse than assuming none. Other temperatures are unchecked, and many such glasses soften or crystallise below 600 K.", "cautions": ["Some of these results are doubtful; see the notes after them."], "at_300_k_w_per_m_k": 0.149, "along_x_y_and_z_at_300_k_w_per_m_k": [0.155, 0.128, 0.163], "by_temperature_w_per_m_k": {"100 K": 0.138, "150 K": 0.144, "200 K": 0.147, "250 K": 0.148, "300 K": 0.149, "400 K": 0.15, "500 K": 0.15, "600 K": 0.15}, "notes_on_the_results": {"cautions": ["In this cell, some interpolated modes away from Γ are imaginary, and are left out."]}}, "run_times": ["r²SCAN+rVV10 relaxation, perturbation theory and Allen–Feldman sums in our DFT code (97 atoms): 1,036 s on 16 vCPUs (AMD EPYC)."]}